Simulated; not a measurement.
{"formula": "KAgPu2S4", "space_group": "Cmcm", "property": "band gap", "method": {"name": "HSE06, without phonons or spin–orbit coupling", "program": "dft", "known_error": "We have no test on such magnets, and in our tests on four magnetic dioxides of actinides HSE06 missed the measured gap by 0.3 eV on average."}, "notes": ["Whether the gap is direct is judged in the zone of the magnetic cell, which is twice as large as the crystal's primitive cell and folds its bands.", "Spin–orbit coupling, which is left out, splits a partly filled f shell, and may change this gap markedly.", "The remaining notes are on the crystal's structure and ground state.", "A partly filled 5f shell has several states in r²SCAN, and a calculation can end in one that is up to 0.1 eV per atom above the lowest, with another gap and another ranking of the magnetic orders.", "r²SCAN puts the filled 5f levels of plutonium too high and the empty ones too low, so the real gap may be much wider than r²SCAN's.", "r²SCAN can choose the wrong magnetic order, or give one to a crystal that really has none."], "caution": "The crystal's structure or ground state is in some doubt; see the notes after the results.", "structure": {"cell": {"a": 4.12, "b": 13.814, "c": 14.191}, "sites": [["K", "4c", 0, 0.1165, 0.25], ["Ag", "4c", 0, 0.8408, 0.25], ["Pu", "8f", 0, 0.3698, 0.0627], ["S", "4a", 0, 0, 0], ["S", "4c", 0, 0.4451, 0.25], ["S", "8f", 0, 0.2612, 0.604]], "relaxed_in": "r²SCAN", "starting_structure": "a calculated one from the Alexandria database"}, "values": {"band_gap_eV": 1.76, "gap_type": "direct", "least_direct_gap_eV": 1.76, "band_gap_with_spin_orbit_eV": null}, "ground_state": {"method": "r²SCAN", "program": "dft", "energy_above_hull_meV_per_atom": 6, "band_gap_eV": 0.55, "band_gap_with_spin_orbit_eV": 0.48, "magnetic_order": "antiferromagnetic", "kind_of_order_is_decided_in_this_method": false}, "notes_on_the_results": {"notes": ["HSE06 with spin–orbit coupling isn't set up here for magnets. The change that the coupling makes in r²SCAN would leave a gap of 1.69 eV, but what it does to this partly filled shell there needn't hold in HSE06.", "The remaining notes are on the crystal's structure and ground state.", "The ground state's moments on plutonium are the spins alone, without the orbital moments that spin–orbit coupling brings. The real moments on plutonium, and their order, may be quite different, or they may vanish.", "The magnetic order is undecided, since the lowest states are too close to rank with confidence.", "The gap depends on the order: in r²SCAN and on the same k-points, another state, with a net moment of 10.0 μB per formula unit, has a gap that is 0.40 eV narrower.", "The ground state's band edges weren't searched for again with spin–orbit coupling, so its gap with that may be too wide."]}, "run_times": {"this_property": ["HSE06 single point with band energies, 2 runs (32 atoms, 10 k-points, bands at 9 k-points, spin-polarised): 21 to 24 min each on 32 vCPUs (Intel Xeon).", "PBEsol+U single point, 2 runs (32 atoms, 4 k-points, spin-polarised): 49 s to 2.4 min each on 4 vCPUs (Intel Xeon).", "PBEsol+U search for the lowest filling of the orbitals (32 atoms, 4 k-points, spin-polarised, light settings): 13 min on 4 vCPUs (Intel Xeon).", "Together these used 25 vCPU-hours."]}}